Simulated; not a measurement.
{"molecule": "TaF5(NH3)", "what": "The cross section and rate for the ionisation of amminepentafluorotantalum by electrons, with its polarisability, in the gas", "formula": "H3F5NTa", "ligands": {"NH3": "ammine"}, "about": "Each species is calculated as one molecule in vacuum, in its lowest form found. Molecules are chosen to fill series, and some have never been made.", "series": ["The ions of TaF5L (L neutral), in the gas"], "method": {"structure": "The lowest form found of the neutral, a singlet, from starts that the learned potential OrbMol-v2 proposed. It was relaxed in ωB97X-D3(BJ), in PySCF.", "cross_section": "The binary-encounter-Bethe (BEB) model of Kim and Rudd (Phys. Rev. A 50, 3954), a formula with no fitted constant, on the binding and kinetic energies of Hartree–Fock orbitals from PySCF 2.15.1. Those are in def2-TZVP. The level with the largest share (94%) of the orbital that ωB97X-D3(BJ)'s ion lacks is moved to ωB97M-V's vertical ionisation energy, as is any that lies above that, and the others keep Hartree–Fock's energies, which are often too deep. The rates depend strongly on those levels, so they're rougher than the peak. It's the total over all the ions that a collision gives, but leaves out excitation followed by autoionisation. Orbitals of like energies are listed together. Atoms beyond Ne have that basis uncontracted, and SBKJC core potentials, after Huo and Kim (Chem. Phys. Lett. 319, 576). Ionisation from those cores is left out.", "on_G₀W₀'s_levels": "The same sum, on ωB97X-D3(BJ)'s orbitals in that basis, with their binding energies from PySCF's G₀W₀ (density-fitted, by analytic continuation), and with no level moved. Each estimates a band of the photoelectron spectrum, without spin–orbit coupling, though beyond about 20 eV a real band often breaks up into satellites. Levels that DFT puts deeper than 40 eV only keep DFT's energies, and are marked so. A level's make-up is Löwdin's, in the free atoms' orbitals.", "dipole_and_polarisability": "ωB97M-V without its VV10 term, in PySCF, with all electrons in x2c-TZVPPall and diffuse functions. The polarisability is the electronic part alone, from the dipole in small static fields."}, "checks_against_measurements": ["On 1 measured peak cross section of a transition metal's compound, BEB on Hartree–Fock's levels is off by 0.30 Å² (2.0%), but that is too few to judge. BEB on G₀W₀'s levels is off by 9.7%.", "The rates, and the cross sections away from the peak, aren't checked.", "On 23 measured first photoelectron bands of transition metals' compounds (mostly closed shells), G₀W₀ is off by a mean of 0.25 eV (2.6%) and at most 0.7 eV, which passes the limit of 5% that was set beforehand. Their deeper levels aren't checked.", "On 16 measured polarisabilities (of hydrides, halides, three metallocenes and OsO4), ωB97M-V is off by a mean of 0.31 Å³ (3.6%), which passes the limit of 6% that was set beforehand, as do its trends. It had no case like this one, so this counts as unchecked."], "vertical_ionisation_energy_eV": {"ωB97M-V": 13.5, "PBE0-D3(BJ)": 13.12, "r²SCAN-D4": 12.56, "B2GP-PLYP-D3(BJ)": 13.64, "CCSD(T)": 13.75}, "Hartree–Fock_orbitals_[binding_eV,kinetic_eV,electrons]": [[15.5, 56.3, 2, "moved to the ionisation energy"], [16.6, 89.2, 2], [17.2, 85.5, 10], [17.9, 80.0, 6], [18.8, 72.4, 4], [19.4, 73.7, 4], [19.9, 77.4, 4], [20.4, 39.7, 4], [34.2, 49.9, 2], [41.6, 107.6, 4], [42.7, 104.6, 6], [54.1, 47.9, 6], [92.8, 36.3, 2], [426.0, 601.8, 2], [715.3, 1013.4, 10]], "BEB_cross_section_Å²": {"15 eV": 0.0682, "20 eV": 0.822, "30 eV": 4.06, "50 eV": 7.7, "70 eV": 9.37, "100 eV": 10.2, "200 eV": 9.54, "500 eV": 6.37, "1000 eV": 4.07}, "its_peak": {"eV": 118, "Å²": 10.3}, "BEB_rate_coefficient_for_Maxwellian_electrons_m³_per_s": {"kT = 2 eV": {"value": 1.7e-17, "with_the_methods'_highest_and_lowest_ionisation_energies": [1.5e-17, 2.4e-17]}, "kT = 3 eV": {"value": 3.1e-16, "with_the_methods'_highest_and_lowest_ionisation_energies": [3e-16, 3.7e-16]}, "kT = 5 eV": {"value": 4.2e-15, "with_the_methods'_highest_and_lowest_ionisation_energies": [4.1e-15, 4.5e-15]}, "kT = 10 eV": {"value": 3.8e-14, "with_the_methods'_highest_and_lowest_ionisation_energies": [3.8e-14, 3.9e-14]}}, "on_G₀W₀'s_levels": {"G₀W₀_levels_[binding_eV,kinetic_eV,electrons,make-up]": [[13.9, 65.7, 2, "50% N 2p, 41% F 2p"], [14.1, 91.8, 2, "100% F 2p"], [14.8, 87.6, 10, "99% F 2p"], [15.3, 84.0, 4, "97% F 2p"], [15.6, 74.6, 2, "82% F 2p"], [16.4, 72.0, 4, "78% F 2p"], [16.7, 68.4, 2, "77% F 2p, 22% Ta 5d"], [17.0, 74.4, 4, "76% F 2p"], [17.3, 78.6, 2, "81% F 2p"], [19.2, 38.0, 4, "63% N 2p, 28% H 1s"], [30.2, 50.7, 2, "61% N 2s, 34% H 1s"], [35.9, 108.5, 6, "92% F 2s"], [36.6, 105.6, 4, "86% F 2s"], [48.4, 46.9, 6, "94% Ta 5p", "DFT's"], [82.7, 36.6, 2, "98% Ta 5s", "DFT's"], [394.4, 601.4, 2, "100% N 1s", "DFT's"], [673.6, 1012.9, 10, "100% F 1s", "DFT's"]], "BEB_cross_section_Å²": {"15 eV": 0.0943, "20 eV": 1.98, "30 eV": 5.88, "50 eV": 10.0, "70 eV": 11.8, "100 eV": 12.6, "200 eV": 11.4, "500 eV": 7.5, "1000 eV": 4.76}, "its_peak": {"eV": 110, "Å²": 12.6}, "BEB_rate_coefficient_for_Maxwellian_electrons_m³_per_s": {"kT = 2 eV": 3.9e-17, "kT = 3 eV": 6.4e-16, "kT = 5 eV": 7.2e-15, "kT = 10 eV": 5.5e-14}, "agreement": "Its first level, at 13.88 eV, is 3% above ωB97M-V's vertical ionisation energy without its spin–orbit shift. Its peak is 22% above that on Hartree–Fock's levels, and its rate at kT = 3 eV is 106% above theirs."}, "in_ωB97M-V": {"dipole_moment_D": 5.06, "mean_polarisability_Å³": 7.76}, "atoms_in_ωB97X-D3(BJ)_Å": "Ta 0.000 0.000 0.000; F -0.911 1.374 -0.924; F 0.640 1.298 1.215; F 1.499 -0.131 -1.092; F -1.105 -1.259 -0.877; F 0.445 -1.334 1.263; N -1.860 0.174 1.362; H -1.659 -0.193 2.287; H -2.144 1.144 1.456; H -2.636 -0.352 0.970", "run_times": ["ωB97X-D3(BJ) relaxations of a neutral species, with its vibrations, and its single points in four functionals and with spin–orbit coupling, and its ions at that structure, its Hartree–Fock orbitals and its dipole in small fields, in PySCF (10 atoms): 927 s on 8 vCPUs (AMD EPYC).", "ωB97X-D3(BJ) single points of a neutral and its cation, with the neutral's Hartree–Fock orbitals and G0W0 levels, in PySCF (10 atoms): 71 s on 8 vCPUs (AMD EPYC)."]}